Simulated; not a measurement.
{"formula": "BaCaMgSbAs", "space_group": "Cmc2_1", "property": "lattice thermal conductivity", "of": {"temperature_K": 300}, "method": {"name": "the phonons' Boltzmann equation with three-phonon, four-phonon and isotope scattering, and wave-like tunnelling between branches, on forces from r²SCAN+rVV10", "program": "The DFT code, phono3py 4.13 and FourPhonon 1.3, with our own scripts for the force constants", "known_error": "In our test of r²SCAN near 300 K on 44 crystals that are bonded in three dimensions, it lay typically 13% above single crystals' measured values and 50% above polycrystals', and one in ten was off by a factor of 2."}, "notes": ["Sb and As are ordered here on sites with like surroundings, over which a real sample may mix them at random. The conductivity is the ordered model's. Scattering by disorder is left out, so the disordered alloy's may be several times lower, above all where it mixes unlike masses.", "The conductivity is a mean over directions, for the perfect lattice as it is at 0 K, whether or not that survives to this temperature.", "The force constants were fitted to the forces in 142 randomly displaced supercells, with Born charges found by perturbation theory with r²SCAN.", "The strongest bonds set the cubic forces' share, which says little of a loosely held atom.", "The carriers' medians are weighted by the heat that each mode carries, and that of the free path needn't be the product of the other two. These medians follow whichever modes still carry the heat, so more scattering can raise them.", "Branches are counted from the lowest at each wavevector.", "The phonons' mesh has 990 wavevectors, and a listed mode's share of the heat is that of all its equivalent wavevectors together. The modes nearest Γ also stand for the longer waves that the mesh misses, so their shares, and those of the lowest frequencies, depend on the mesh.", "Tunnelling between branches is in the conductivity, and is left out of the shares of the heat and of the medians.", "Wavevectors q are in the reciprocal axes of the conventional cell. After ≡ comes the shortest equivalent one.", "The values leave out spin–orbit coupling.", "The remaining notes are on the crystal's structure and ground state.", "Without spin–orbit coupling, a narrow gap in r²SCAN+rVV10 of a compound of Sb, Te, Hg or Tl can be too wide as well as too narrow."], "values": {"conductivity_W_per_m_K": 2.1, "conductivity_by_axis_W_per_m_K": {"a": 2.4, "b": 1.6, "c": 2.3}, "isotopically_pure_conductivity_W_per_m_K": 2.1, "conductivity_in_100_nm_grains_W_per_m_K": 1.5, "conductivity_by_axis_within_one_100_nm_grain_W_per_m_K": {"a": 1.8, "b": 1.0, "c": 1.7}, "frequency_below_which_heat_is_carried_in_100_nm_grains_cm-1": {"50%": 50, "90%": 118}, "percent_of_heat_by_the_lowest_three_branches_in_100_nm_grains": 63, "lattice_thermal_diffusivity_mm2_per_s": 1.6, "isochoric_heat_capacity_MJ_per_m3_K": 1.3, "heat_carriers": {"median_free_path_nm": 29, "median_speed_km_per_s": 2.1, "median_lifetime_ps": 12, "percent_of_heat_capacity_that_carries_half_the_heat": 1.1}, "frequency_below_which_heat_is_carried_cm-1": {"50%": 41, "90%": 100}, "percent_of_heat_by_frequency_cm-1": {"0 to 20": 17, "20 to 40": 32, "40 to 60": 24, "60 to 80": 11, "80 to 100": 6, "100 to 120": 3, "120 to 140": 2, "over 140": 4}, "percent_of_heat_by_branch": {"1": 27, "2": 21, "3": 24, "4": 4, "5": 3, "6": 3, "7 to 30": 17}, "modes_that_carry_the_most_heat": [{"branch": 3, "at": "q = (0, 1/3, 1/11)", "equivalent_wavevectors": 4, "frequency_cm-1": 30, "speed_km_per_s": 3.9, "lifetime_ps": 36, "percent_of_heat": 2.7}, {"branch": 1, "at": "q = (0, 1/3, 0)", "equivalent_wavevectors": 2, "frequency_cm-1": 14, "speed_km_per_s": 2.3, "lifetime_ps": 150, "percent_of_heat": 2.4}, {"branch": 1, "at": "q = (0, 0, 1/11)", "equivalent_wavevectors": 2, "frequency_cm-1": 10, "speed_km_per_s": 2.4, "lifetime_ps": 220, "percent_of_heat": 2.4}, {"branch": 3, "at": "q = (1/15, 0, 0)", "equivalent_wavevectors": 2, "frequency_cm-1": 21, "speed_km_per_s": 4.3, "lifetime_ps": 51, "percent_of_heat": 2.2}, {"branch": 1, "at": "q = (1/15, 1/3, 1/11)", "equivalent_wavevectors": 8, "frequency_cm-1": 20, "speed_km_per_s": 2.2, "lifetime_ps": 47, "percent_of_heat": 1.9}, {"branch": 3, "at": "q = (1/15, 0, 1/11)", "equivalent_wavevectors": 4, "frequency_cm-1": 26, "speed_km_per_s": 3.9, "lifetime_ps": 30, "percent_of_heat": 1.8}, {"branch": 3, "at": "q = (0, 1/3, 0)", "equivalent_wavevectors": 2, "frequency_cm-1": 25, "speed_km_per_s": 4.1, "lifetime_ps": 31, "percent_of_heat": 1.7}, {"branch": 1, "at": "q = (1/15, 1/3, 0)", "equivalent_wavevectors": 4, "frequency_cm-1": 18, "speed_km_per_s": 2.3, "lifetime_ps": 65, "percent_of_heat": 1.6}], "heat_capacity_weighted_anharmonic_linewidth_percent_of_frequency": 1.5, "cubic_forces_at_classical_thermal_displacements_percent_of_harmonic": 18, "four_phonon_percent_of_heat_carrying_phonons_scattering": 6, "tunnelling_percent_of_conductivity": 4}, "structure": {"cell": {"a": 4.596, "b": 18.399, "c": 7.204}, "sites": [["Ba", "4a", 0, 0.1913, 0], ["Ca", "4a", 0, 0.0203, 0.2775], ["Mg", "4a", 0, 0.4113, 0.117], ["Sb", "4a", 0, 0.1648, 0.511], ["As", "4a", 0, 0.4478, 0.4893]], "relaxed_in": "r²SCAN+rVV10", "starting_structure": "a calculated one from the Open Quantum Materials Database"}, "ground_state": {"method": "r²SCAN+rVV10", "program": "dft", "energy_above_hull_meV_per_atom": 8, "magnetic_order": "none"}, "notes_on_the_results": {"notes": ["The conductivity would be 8% higher without four-phonon scattering, and 2% lower in the relaxation-time approximation.", "Our own correction for the longest sound waves, which phono3py's mesh samples poorly, gives 11% of the conductivity.", "The grains' walls are taken to scatter every phonon. The conductivity in grains includes 0.08 W/(m K) of tunnelling, which was calculated again with the walls' scattering added to the modes' widths. The values by axis within one grain include tunnelling.", "Tunnelling isn't calculated again for the mean values without four-phonon scattering and with one isotope of each element, but is held at 0.08 W/(m K).", "By the fitted force constants, the lowest optical mode at Γ is 57 cm⁻¹, moving the atoms mostly along a, with 86% of its kinetic energy on Ba and 12% on Sb; and the lowest mode of the waves that double the cell, at the zone-boundary point q = (1, 0, 0) ≡ (0, 1, 0), is 35 cm⁻¹, moving the atoms mostly along c, with 33% of its kinetic energy on Sb, 27% on As, 18% on Ba and 14% on Ca. Under 40 cm⁻¹ the fit can be off by tens of cm⁻¹, and can hide a weak instability. A mode can be low because its atoms are heavy, so these shares needn't show which atom is held most loosely.", "A separate calculation of its harmonic spectrum, by frozen waves, found no imaginary mode at its own wavevectors."]}, "run_times": {"this_property": ["Drawing of randomly displaced supercells: 1 s on 4 vCPUs (AMD EPYC).", "r²SCAN+rVV10 single point, 146 runs: from 7 s (40 atoms, 4 k-points) to 42 s (50 atoms, 4 k-points) on 16 vCPUs, summing to 33 min.", "r²SCAN DFPT permittivity and Born charges with their ground state (10 atoms, 120 k-points, 360-point k-mesh for the density and further k-points of its own for the field's response): 75 s on 16 vCPUs (AMD EPYC).", "phono3py and FourPhonon, phonon Boltzmann transport with three-phonon scattering and randomly sampled four-phonon processes, after a fit of force constants to given forces (10 atoms, 990 three-phonon q-points): 4.8 min on 16 vCPUs (AMD EPYC).", "Together these used 10 vCPU-hours."]}}